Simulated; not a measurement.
{"series": "Crystals in Pnma with 4 P, 4 Zr and 4 X in the primitive cell: Hall coefficients", "what_changes": "the element X, and at times its site or the structure's type", "about": "These values are gathered from the members' own records, and the series may have further members that aren't given here. A pair of members is compared in the methods that have both. The methods disagree on it if two put it in opposite orders, each by more than any stated margin, and it's otherwise too close to tell if one is within that margin. Signs are counted likewise. A percentage is null where the mean size is within the margin. Agreement between methods doesn't show that they're right.", "quantities": [{"quantity": "the mean weak-field Hall coefficient at 295 K, for equal mean free paths, in 1e-10 m³/C", "methods_and_checks": ["Plane-wave PAW DFT, on perfect crystals at zero pressure, some of which may really be disordered, or stable only at another pressure or temperature. The main method is r²SCAN. Every method takes the main one's 0 K lattice. The transport is semiclassical, and the scattering isn't calculated: all states are assumed to have equal paths. The mean is a third of the Hall tensor's trace, and is negative for electrons. Our Hall coefficients missed their lab check, which was fixed beforehand for equal paths. In 15 nonmagnetic compounds at room temperature, two of them silicides and none an aluminide, the main method's differed from the measured ones by a median 59%, with one sign wrong, and 5 of 14 elements' signs were wrong too. For equal times the compounds' differed by 57%, with no sign wrong. With the phonons' own scattering they differed by 39%, with no sign wrong, in the 14 that gave a value. Most of the measurements are of films or were read off figures, and three doubtful ones were left out. Other studies of three of our worst misses, which we looked for only afterwards, differ from those used by up to tenfold and lie nearer to ours, so these figures may overstate our errors up to twofold."], "members": [{"member": "ZrVP (Pnma)", "note": "The mean Hall coefficient's sign depends on the scattering: r²SCAN's for equal paths is the opposite of that for equal times, and so may be wrong. In r²SCAN its bands' parts of the mean Hall coefficient for equal paths nearly cancel, so unequal scattering could change even its sign.", "r²SCAN": 0.089, "PBEsol": -0.358, "LAK": 0.218, "HSE06": 0.816, "r²SCAN with spin–orbit coupling": 0.116}, {"member": "ZrCoP (Pnma)", "note": "In HSE06 its Fermi surface is small, so a slight shift of its bands or slight doping could change these values greatly. In HSE06 the program warned of a possible lower state, with a gap or unpaired spins, though true metals can get that warning too. None was searched for. In r²SCAN its bands' parts of the mean Hall coefficient for equal paths nearly cancel, so unequal scattering could change even its sign.", "r²SCAN": -6.0, "PBEsol": -3.83, "LAK": -6.58, "HSE06": -21.8, "r²SCAN with spin–orbit coupling": -7.77}, {"member": "ZrNbP (Pnma)", "note": "In r²SCAN its bands' parts of the mean Hall coefficient for equal paths nearly cancel, so unequal scattering could change even its sign.", "r²SCAN": -4.13, "PBEsol": -4.11, "LAK": -4.09, "HSE06": -3.77, "r²SCAN with spin–orbit coupling": -4.22}, {"member": "ZrRuP (Pnma)", "note": "In HSE06 the program warned of a possible lower state, with a gap or unpaired spins, though true metals can get that warning too. None was searched for. In r²SCAN its bands' parts of the mean Hall coefficient for equal paths nearly cancel, so unequal scattering could change even its sign.", "r²SCAN": -0.159, "PBEsol": -0.008, "LAK": -0.215, "HSE06": -0.275, "r²SCAN with spin–orbit coupling": -0.249}, {"member": "ZrRhP (Pnma)", "note": "In r²SCAN, LAK, HSE06 and r²SCAN with spin–orbit coupling its Fermi surface is small, so a slight shift of its bands or slight doping could change these values greatly. In HSE06 the program found a gap on its coarse mesh, and warned that it may be false. The mean Hall coefficient's sign depends on the scattering: r²SCAN's for equal paths is the opposite of that for equal times, and so may be wrong. In r²SCAN its bands' parts of the mean Hall coefficient for equal paths nearly cancel, so unequal scattering could change even its sign.", "r²SCAN": 47.8, "PBEsol": 39.9, "LAK": 51.0, "HSE06": 85.9, "r²SCAN with spin–orbit coupling": 47.0}], "agreement": {"margin": 0.05, "all methods": {"on_each_member's_sign": {"agree": 3, "disagree": 1, "too_close_to_tell": 1}, "on_each_pair's_order": {"agree": 8, "disagree": 2}}, "PBEsol against r²SCAN": {"on_each_member's_sign": {"agree": 3, "disagree": 1, "too_close_to_tell": 1}, "on_each_pair's_order": {"agree": 8, "disagree": 2}, "mean_difference": -1.2, "mean_absolute_difference_as_percent_of_the_mean_size": 18.4, "mean_absolute_difference_in_changes_between_members_as_percent_of_their_mean_size": 18.5}, "LAK against r²SCAN": {"on_each_member's_sign": {"agree": 5, "disagree": 0}, "on_each_pair's_order": {"agree": 10, "disagree": 0}, "mean_difference": 0.547, "mean_absolute_difference_as_percent_of_the_mean_size": 6.9, "mean_absolute_difference_in_changes_between_members_as_percent_of_their_mean_size": 6.9}, "HSE06 against r²SCAN": {"on_each_member's_sign": {"agree": 5, "disagree": 0}, "on_each_pair's_order": {"agree": 10, "disagree": 0}, "mean_difference": 4.65, "mean_absolute_difference_as_percent_of_the_mean_size": 94.7, "mean_absolute_difference_in_changes_between_members_as_percent_of_their_mean_size": 97.2}, "r²SCAN with spin–orbit coupling against r²SCAN": {"on_each_member's_sign": {"agree": 5, "disagree": 0}, "on_each_pair's_order": {"agree": 10, "disagree": 0}, "mean_difference": -0.545, "mean_absolute_difference_as_percent_of_the_mean_size": 4.8, "mean_absolute_difference_in_changes_between_members_as_percent_of_their_mean_size": 3.8}}}, {"quantity": "the mean weak-field Hall coefficient at 295 K, for equal relaxation times, in 1e-10 m³/C", "methods_and_checks": ["Plane-wave PAW DFT, on perfect crystals at zero pressure, some of which may really be disordered, or stable only at another pressure or temperature. The main method is r²SCAN. Every method takes the main one's 0 K lattice. The transport is semiclassical, and the scattering isn't calculated: all states are assumed to have equal times. The mean is a third of the Hall tensor's trace, and is negative for electrons. Our Hall coefficients missed their lab check, which was fixed beforehand for equal paths. In 15 nonmagnetic compounds at room temperature, two of them silicides and none an aluminide, the main method's differed from the measured ones by a median 59%, with one sign wrong, and 5 of 14 elements' signs were wrong too. For equal times the compounds' differed by 57%, with no sign wrong. With the phonons' own scattering they differed by 39%, with no sign wrong, in the 14 that gave a value. Most of the measurements are of films or were read off figures, and three doubtful ones were left out. Other studies of three of our worst misses, which we looked for only afterwards, differ from those used by up to tenfold and lie nearer to ours, so these figures may overstate our errors up to twofold."], "members": [{"member": "ZrVP (Pnma)", "note": "The mean Hall coefficient's sign depends on the scattering: r²SCAN's for equal paths is the opposite of that for equal times, and so may be wrong. In r²SCAN its bands' parts of the mean Hall coefficient for equal paths nearly cancel, so unequal scattering could change even its sign.", "r²SCAN": -1.63, "PBEsol": -1.85, "LAK": -1.76, "HSE06": -2.37, "r²SCAN with spin–orbit coupling": -1.59}, {"member": "ZrCoP (Pnma)", "note": "In HSE06 its Fermi surface is small, so a slight shift of its bands or slight doping could change these values greatly. In HSE06 the program warned of a possible lower state, with a gap or unpaired spins, though true metals can get that warning too. None was searched for. In r²SCAN its bands' parts of the mean Hall coefficient for equal paths nearly cancel, so unequal scattering could change even its sign.", "r²SCAN": -17.3, "PBEsol": -15.6, "LAK": -21.4, "HSE06": -26.5, "r²SCAN with spin–orbit coupling": -13.7}, {"member": "ZrNbP (Pnma)", "note": "In r²SCAN its bands' parts of the mean Hall coefficient for equal paths nearly cancel, so unequal scattering could change even its sign.", "r²SCAN": -6.03, "PBEsol": -5.58, "LAK": -6.33, "HSE06": -6.19, "r²SCAN with spin–orbit coupling": -6.34}, {"member": "ZrRuP (Pnma)", "note": "In HSE06 the program warned of a possible lower state, with a gap or unpaired spins, though true metals can get that warning too. None was searched for. In r²SCAN its bands' parts of the mean Hall coefficient for equal paths nearly cancel, so unequal scattering could change even its sign.", "r²SCAN": -0.369, "PBEsol": -0.367, "LAK": -0.364, "HSE06": -0.186, "r²SCAN with spin–orbit coupling": -0.462}, {"member": "ZrRhP (Pnma)", "note": "In r²SCAN, LAK, HSE06 and r²SCAN with spin–orbit coupling its Fermi surface is small, so a slight shift of its bands or slight doping could change these values greatly. In HSE06 the program found a gap on its coarse mesh, and warned that it may be false. The mean Hall coefficient's sign depends on the scattering: r²SCAN's for equal paths is the opposite of that for equal times, and so may be wrong. In r²SCAN its bands' parts of the mean Hall coefficient for equal paths nearly cancel, so unequal scattering could change even its sign.", "r²SCAN": -79.9, "PBEsol": -60.0, "LAK": -85.3, "HSE06": -26.6, "r²SCAN with spin–orbit coupling": -87.0}], "agreement": {"margin": 0.05, "all methods": {"on_each_member's_sign": {"agree": 5, "disagree": 0}, "on_each_pair's_order": {"agree": 10, "disagree": 0}}, "PBEsol against r²SCAN": {"on_each_member's_sign": {"agree": 5, "disagree": 0}, "on_each_pair's_order": {"agree": 10, "disagree": 0}, "mean_difference": 4.37, "mean_absolute_difference_as_percent_of_the_mean_size": 21.2, "mean_absolute_difference_in_changes_between_members_as_percent_of_their_mean_size": 24.0}, "LAK against r²SCAN": {"on_each_member's_sign": {"agree": 5, "disagree": 0}, "on_each_pair's_order": {"agree": 10, "disagree": 0}, "mean_difference": -1.98, "mean_absolute_difference_as_percent_of_the_mean_size": 9.4, "mean_absolute_difference_in_changes_between_members_as_percent_of_their_mean_size": 8.5}, "HSE06 against r²SCAN": {"on_each_member's_sign": {"agree": 5, "disagree": 0}, "on_each_pair's_order": {"agree": 10, "disagree": 0}, "mean_difference": 8.68, "mean_absolute_difference_as_percent_of_the_mean_size": 60.4, "mean_absolute_difference_in_changes_between_members_as_percent_of_their_mean_size": 72.1}, "r²SCAN with spin–orbit coupling against r²SCAN": {"on_each_member's_sign": {"agree": 5, "disagree": 0}, "on_each_pair's_order": {"agree": 10, "disagree": 0}, "mean_difference": -0.773, "mean_absolute_difference_as_percent_of_the_mean_size": 10.6, "mean_absolute_difference_in_changes_between_members_as_percent_of_their_mean_size": 12.4}}}, {"quantity": "the transverse magnetoresistance at 295 K, in 10 T and for a path of 10 nm, in %", "methods_and_checks": ["Plane-wave PAW DFT, on perfect crystals at zero pressure, some of which may really be disordered, or stable only at another pressure or temperature. The main method is r²SCAN. Every method takes the main one's 0 K lattice. The transport is semiclassical, and the scattering isn't calculated: all states are assumed to have equal paths. It's a mean over three axes at right angles, and has no lab check."], "members": [{"member": "ZrVP (Pnma)", "r²SCAN": 3.5, "PBEsol": 3.2, "LAK": 3.6, "HSE06": 4.1, "r²SCAN with spin–orbit coupling": 4.1}, {"member": "ZrCoP (Pnma)", "note": "In HSE06 its Fermi surface is small, so a slight shift of its bands or slight doping could change these values greatly. In HSE06 the program warned of a possible lower state, with a gap or unpaired spins, though true metals can get that warning too. None was searched for.", "r²SCAN": 3.2, "PBEsol": 2.9, "LAK": 3.3, "HSE06": 4.0, "r²SCAN with spin–orbit coupling": 4.1}, {"member": "ZrNbP (Pnma)", "r²SCAN": 3.5, "PBEsol": 3.3, "LAK": 3.5, "HSE06": 3.6, "r²SCAN with spin–orbit coupling": 4.0}, {"member": "ZrRuP (Pnma)", "note": "In HSE06 the program warned of a possible lower state, with a gap or unpaired spins, though true metals can get that warning too. None was searched for.", "r²SCAN": 0.77, "PBEsol": 0.9, "LAK": 0.73, "HSE06": 0.68, "r²SCAN with spin–orbit coupling": 1.5}, {"member": "ZrRhP (Pnma)", "note": "In r²SCAN, LAK, HSE06 and r²SCAN with spin–orbit coupling its Fermi surface is small, so a slight shift of its bands or slight doping could change these values greatly. In HSE06 the program found a gap on its coarse mesh, and warned that it may be false.", "r²SCAN": 7.0, "PBEsol": 5.8, "LAK": 7.3, "HSE06": 9.4, "r²SCAN with spin–orbit coupling": 6.7}], "agreement": {"margin": 0.01, "all methods": {"on_each_member's_sign": {"agree": 5, "disagree": 0}, "on_each_pair's_order": {"agree": 7, "disagree": 2, "too_close_to_tell": 1}}, "PBEsol against r²SCAN": {"on_each_member's_sign": {"agree": 5, "disagree": 0}, "on_each_pair's_order": {"agree": 9, "disagree": 0, "too_close_to_tell": 1}, "mean_difference": -0.374, "mean_absolute_difference_as_percent_of_the_mean_size": 11.9, "mean_absolute_difference_in_changes_between_members_as_percent_of_their_mean_size": 21.6}, "LAK against r²SCAN": {"on_each_member's_sign": {"agree": 5, "disagree": 0}, "on_each_pair's_order": {"agree": 9, "disagree": 0, "too_close_to_tell": 1}, "mean_difference": 0.092, "mean_absolute_difference_as_percent_of_the_mean_size": 3.0, "mean_absolute_difference_in_changes_between_members_as_percent_of_their_mean_size": 6.1}, "HSE06 against r²SCAN": {"on_each_member's_sign": {"agree": 5, "disagree": 0}, "on_each_pair's_order": {"agree": 8, "disagree": 1, "too_close_to_tell": 1}, "mean_difference": 0.762, "mean_absolute_difference_as_percent_of_the_mean_size": 22.2, "mean_absolute_difference_in_changes_between_members_as_percent_of_their_mean_size": 44.5}, "r²SCAN with spin–orbit coupling against r²SCAN": {"on_each_member's_sign": {"agree": 5, "disagree": 0}, "on_each_pair's_order": {"agree": 7, "disagree": 1, "too_close_to_tell": 2}, "mean_difference": 0.486, "mean_absolute_difference_as_percent_of_the_mean_size": 16.9, "mean_absolute_difference_in_changes_between_members_as_percent_of_their_mean_size": 20.6}}}]}